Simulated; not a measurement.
{"formula": "TeO2F2", "space_group": "P4/mmm", "property": "one free layer's structure and bands, and the energy to peel it off the crystal", "method": {"name": "r²SCAN+rVV10, with HSE06 for the gap that is marked so", "program": "dft", "known_error": "In our tests its exfoliation energies lay within the wide scatter of measurements for three crystals and 35% under the one measurement for a fourth, the gaps of 11 monolayers were on average a fifth narrower than tunnelling spectra give on a substrate (which itself narrows them), and the ionisation energies of three dichalcogenides were within 0.15 eV of the usual values on a substrate, so that with the narrow gaps their affinities came out 0.4 to 0.6 eV too large, while wide-gap BN's ionisation energy was 1.5 eV too small. Those tests were all without HSE06."}, "notes": ["The layer's other figures leave out spin–orbit coupling.", "The shortest contact between the crystal's layers is F–F.", "The layer was relaxed with about 14 Å of vacuum between its images, keeping its symmetry, and wasn't tested for distortions or unstable vibrations. Its cell is converged to about 0.3% by its stress, with any steps made between relaxations in fixed cells.", "The space group and the ground state are the bulk crystal's, as are the sizes of the errors in the later notes, though their warnings about the method hold for the layer too."], "caution": "Some of these results are doubtful; see the notes after them.", "values": {"exfoliation_energy_meV_per_Å2": 4.3, "exfoliation_energy_meV_per_atom": 12, "exfoliation_energy_from_a_better_stacking_meV_per_Å2": 19.1, "layer_band_gap_eV": 1.26, "layer_gap_is_direct": false, "layer_least_direct_gap_eV": 2.84, "layer_valence_top_at": "M", "layer_conduction_bottom_at": "Γ", "layer_band_gap_hse06_eV": 2.35, "layer_band_gap_with_spin_orbit_eV": 1.27, "layer_ionisation_energy_eV": 8.75, "layer_electron_affinity_eV": 7.48, "layer_magnetic_order": "none", "layer_thickness_between_outermost_nuclei_Å": 3.68, "layer_strain_when_freed_percent": 0.0, "layer_spacing_in_the_crystal_Å": 6.43, "shortest_contact_between_layers_Å": 2.75}, "structure": {"free_layer": {"layer_group_in_its_standard_setting": "p4/mmm", "cell": {"a": 3.734, "b": 3.734, "gamma": 90.0}, "columns": ["element", "x", "y", "height_Å"], "atoms": [["Te", 0.0, 0.0, 0.0], ["O", 0.0, 0.5, 0.0], ["O", 0.5, 0.0, 0.0], ["F", 0.0, 0.0, -1.842], ["F", 0.0, 0.0, 1.842]], "relaxed_in": "r²SCAN+rVV10"}, "bulk_crystal": {"cell": {"a": 3.734, "c": 6.434}, "sites": [["Te", "1a", 0, 0, 0], ["O", "2f", 0, 0.5, 0], ["F", "2g", 0, 0, 0.2862]], "relaxed_in": "r²SCAN+rVV10", "starting_structure": "a calculated one from the Open Quantum Materials Database"}}, "ground_state": {"method": "r²SCAN+rVV10", "program": "dft", "energy_above_hull_meV_per_atom": 133, "magnetic_order": "none"}, "notes_on_the_results": {"notes": ["The exfoliation energy lies outside the usual range, so it may be wrong.", "By an estimate from runs of rigid layers, the crystal would gain 14.8 meV/Å² by sliding its layers to another stacking.", "Where the edges lie is less sure than the gap, since other valleys may come close.", "In HSE06, by the DFT code, at the same positions and without spin–orbit coupling, the layer's gap is 2.35 eV, indirect by 1.59 eV. The crystal's gap in HSE06 is 2.14 eV.", "In the DFT code's r²SCAN+rVV10, the layer's gap is 1.27 eV with spin–orbit coupling and 1.26 eV without.", "The remaining notes are on the crystal's structure and ground state.", "At its size, the gap in r²SCAN+rVV10 is typically 20 to 40% too narrow, by our tests, and can be under half the real one."]}, "run_times": {"this_property": ["r²SCAN+rVV10 single point, 18 runs (5 atoms): from 5 s to 8 s (both of those: 180 k-points) on 4 vCPUs (AMD EPYC), summing to 1.9 min.", "r²SCAN+rVV10 relaxation in a fixed cell, 2 runs (5 atoms, 36 k-points, cell with vacuum, 2 steps): 8 s each on 4 vCPUs (AMD EPYC).", "r²SCAN+rVV10 single point with band energies, 12 runs (5 atoms, 36 k-points): from 5 s (bands at 6 k-points, cell with vacuum) to 9 s (bands at 40 k-points, cell with vacuum) on 4 vCPUs (AMD EPYC), summing to 72 s.", "HSE06 single point with band energies, 2 runs (5 atoms, bands at 1 k-point): 11 s (245 k-points) and 13 s (98 k-points, cell with vacuum) on 16 vCPUs (AMD EPYC).", "r²SCAN+rVV10+SOC single point with band energies (5 atoms, 32 k-points, bands at 11 k-points, cell with vacuum): 13 s on 4 vCPUs (AMD EPYC).", "Together these used 21 vCPU-minutes."]}}